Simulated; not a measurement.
{"step": "CH2NH2* → CHNH2* + H*", "face": "Al₃Ta(110)", "about": "Part of a network of reactions for the thermal atomic layer deposition of Al3Ta on itself. The slab was cut from the crystal at rev-vdW-DF2's lattice (a = 3.846, c = 8.550 Å), and is 8.1 Å thick, with its lowest 57% of atoms held and Al outermost. In rev-vdW-DF2 it had the lowest surface energy of 23 endings of 9 low-index faces that aren't polar, each in its smallest cell, at chemical potentials midway between those of the film's equilibria with its two neighbouring solids. In rev-vdW-DF2's tests of this slab with Cl, CO and an adatom, a finer k-mesh than the energies' moved an energy of adsorption by up to 0.01 eV (0.7%), a wider cell (where the site was the same) by 0.01 eV (0.6%), and more held layers by 0.04 eV (2.3%), where the percentages are of those energies' mean size.", "method": "Plane-wave PAW DFT in our DFT code. rev-vdW-DF2 made the structures and vibrations, from starts that learned potentials proposed, and r²SCAN+rVV10, optB88-vdW and RPBE are single points on those structures. optB88-vdW is close kin to rev-vdW-DF2, so their agreement shows little, and RPBE has no dispersion, so it binds large fragments too weakly. A star marks what is adsorbed. Each fragment is alone in its cell on a clean face, where a film that grows is crowded and rough. Energies are electronic, with no zero-point energy unless they say so. The slab is Al66Ta18, with its lowest 48 atoms held, in a cell of 1.40 nm² by 25 Å, with a dipole correction. Its k-mesh is 2×2 shifted for structures and 3×3 for energies, which are extrapolated from a Gaussian smearing of 0.2 eV. Each energy had a search for lower electronic states. rev-vdW-DF2's also tested for a magnet, and the other methods have spin only where it found one. Wavenumbers are with the slab held still, so by the reduced mass the stretch of a bond to one of its atoms is too low, by up to about half where that atom is much the lighter. Reactants and products are each at their lowest found, and apart, from runs that aren't among those timed here. Atoms count as bonded within 1.22 times the sum of their covalent radii plus 0.1 Å, and hollows of different stacking aren't told apart.", "search": "The learned potential PET-MAD began 18 scans and 40 guesses with the bonds half made, and refined the lowest, which it also tried at 24 other places. Another learned potential climbed from 32 copies of the lowest tops. DFT tried 1 of the lowest paths, and a lower one may exist. Moves between sites and conformers are taken to be faster than the step. One calculator jumped between all these structures, which is the likely cause of any warning on its trajectory's energy.", "known_errors": ["Against 15 barriers of small molecules on Ru, Rh, Ir and NiAl, derived from measurements (three are those of functionals that match molecular beams, one of them RPBE), the mean absolute error was 0.41 eV (46% of the mean size) in rev-vdW-DF2, 0.50 (55%) in r²SCAN+rVV10, 0.35 (39%) in optB88-vdW and 0.16 (18%) in RPBE. On average rev-vdW-DF2 put the 7 from the gas 0.56 eV (77%) too low, the 5 splittings on the surface 0.29 eV (31%) too low and the 3 recombinations 0.28 eV (22%) too high. In rev-vdW-DF2, 29 differences between them of over 0.2 eV (0.87 on average) were 58% off, and 86% had the right sign. So rev-vdW-DF2 missed our pass mark (0.2 eV and 25%, with differences under 50% off and 85% right in sign). RPBE met it. Trends between faces are barely tested. No measured case had a halogen, a precursor or a large ligand, or was on Mo or a silicide.", "A random 162 steps were searched again on PET-MAD alone, about three times as hard and from another seed. In rev-vdW-DF2 its top was over 0.1 eV lower (about 14% of a typical barrier) in 24, and that much higher in 11. Only 10 of the lower ones were converged saddles that lead to the products, and those were at most 0.5 eV lower.", "As a test of the program alone, VASP made r²SCAN+rVV10 single points on the same structures for 1099 steps of smaller fragments without spin. Its barriers differed from our DFT code's by a mean 0.004 eV (0.6% of their mean size), and by at most 0.03."], "outcome": "The top is a saddle that was converged on DFT's forces, with a negative curvature along its mode. DFT relaxations from its two sides gave the structures before and after it. Those could stop at 0.05 eV/Å, so either may be a shelf and no true minimum.", "top_above_the_reactants_eV": {"rev-vdW-DF2": 1.51, "r²SCAN+rVV10": 1.56, "optB88-vdW": 1.6, "RPBE": 1.77, "range": "0.26 eV, 16% of their mean size (0.09 eV without RPBE)"}, "reaction_energy_eV": {"rev-vdW-DF2": 1.05, "r²SCAN+rVV10": 1.12, "optB88-vdW": 1.07, "RPBE": 1.28, "range": "0.23 eV, 20% of their mean size (0.07 eV without RPBE)", "signs": "agree"}, "rates": {"about": "By transition-state theory, at kT/h over the highest in free energy of the top and the two sides, with no tunnelling, diffusion or count of equivalent paths. Where two fragments meet, a constant is per site, and is to be multiplied by both coverages. The adsorbate's atoms vibrate harmonically on a rigid slab, with imaginary modes and those under 50 cm⁻¹ raised to that, which understates the entropy of what is loosely bound.", "°C": [200, 300, 400], "forward": {"rev-vdW-DF2_zero_point_change_to_the_top_eV": -0.18, "rev-vdW-DF2_prefactor_over_the_top_at_300_°C_per_s": "3.8e+12", "log10_rate_constant_per_s": {"rev-vdW-DF2": [-1.6, 0.9, 2.7], "r²SCAN+rVV10": [-2.2, 0.5, 2.3], "optB88-vdW": [-2.6, 0.1, 2.0], "RPBE": [-4.5, -1.4, 0.7], "range": [2.9, 2.3, 2.0], "range_without_RPBE": [1.0, 0.8, 0.7]}}, "backward": {"rev-vdW-DF2_zero_point_change_to_the_top_eV": -0.02, "rev-vdW-DF2_prefactor_over_the_top_at_300_°C_per_s": "9.9e+12", "log10_rate_constant_per_s": {"rev-vdW-DF2": [8.3, 9.1, 9.7], "r²SCAN+rVV10": [8.5, 9.3, 9.9], "optB88-vdW": [7.5, 8.5, 9.2], "RPBE": [7.9, 8.9, 9.5], "range": [1.0, 0.8, 0.7], "range_without_RPBE": [1.0, 0.8, 0.7]}}}, "in_rev-vdW-DF2": {"apart": {"CH2NH2*": "C to 1 Al; N to 1 Al", "CHNH2*": "C to 2 Al and 1 Ta; N to 1 Al", "H*": "H to 2 Al"}, "along_the_path": {"before": {"eV_against_the_top_on_the_structures_mesh": -1.41, "parting_C1–H3_Å": 1.1, "bonded": "C to 1 Al; N to 1 Al"}, "top": {"eV_against_the_top_on_the_structures_mesh": 0.0, "parting_C1–H3_Å": 1.69, "bonded": "C to 2 Al and 1 Ta; H to 1 Ta; N to 1 Al"}, "after": {"eV_against_the_top_on_the_structures_mesh": -0.21, "parting_C1–H3_Å": 2.37, "bonded": "C to 2 Al and 1 Ta; H to 2 Al and 1 Ta; N to 1 Al"}}, "at_the_top": {"bonds_to_the_slab_Å": {"C1–Al(s)": [1.98, 2.53], "C1–Ta(s)": [2.51], "H3–Ta(s)": [1.87], "N4–Al(s)": [1.99]}, "own_bonds_Å": {"C1–H2": 1.1, "C1–N4": 1.5, "N4–H5": 1.03, "N4–H6": 1.03}, "bader_charge_e": -1.58, "bader_charges_e": {"C1": -0.67, "H2": 0.01, "H3": -0.42, "N4": -1.21, "H5": 0.37, "H6": 0.35}, "work_function_eV": {"clean": 4.01, "with_it": 3.51}, "d_band_centre_of_the_bonded_atoms_when_clean_eV": 0.47, "largest_move_of_a_slab_atom_Å": 0.18, "wavenumbers_cm-1": "841i 149 227 317 404 467 521 655 908 917 1004 1111 1230 1527 1553 2932 3227 3354", "structure_Å": "C1 0.00 0.00 1.13; H2 -0.57 0.62 1.84; H3 0.64 1.47 0.62; N4 1.25 -0.54 1.76; H5 1.05 -1.19 2.54; H6 1.86 0.21 2.13; Ta(s) 0.38 0.95 -1.16; Al(s) 1.90 -1.25 0.03; Al(s) -1.09 -1.25 0.06"}}, "run_times": ["a search for a fragment's poses with the learned potential PET-MAD (90 atoms): 231 s on 16 vCPUs (Intel Xeon).", "a search for a step's saddles with the learned potential PET-MAD (90 atoms): 777 s on 16 vCPUs (Intel Xeon).", "rev-vdW-DF2 search for a saddle and its ends in our DFT code, with the learned potential PET-MAD choosing the steps (90 atoms): 388 s on 16 vCPUs (AMD EPYC).", "rev-vdW-DF2 relaxation of a slab in our DFT code (84 atoms): 35 s on 16 vCPUs (AMD EPYC).", "rev-vdW-DF2 single point on a slab in our DFT code, with a search for lower electronic states, 3 runs (84 to 90 atoms): 18 to 240 s each on 16 vCPUs (AMD EPYC).", "r²SCAN+rVV10 single point on a slab in our DFT code, with a search for lower electronic states, 2 runs (84 to 90 atoms): 126 to 157 s each on 16 vCPUs (AMD EPYC).", "optB88-vdW single point on a slab in our DFT code, with a search for lower electronic states, 2 runs (84 to 90 atoms): 29 to 124 s each on 16 vCPUs (AMD EPYC, Intel Xeon).", "RPBE single point on a slab in our DFT code, with a search for lower electronic states, 2 runs (84 to 90 atoms): 28 to 64 s each on 16 vCPUs (AMD EPYC, Intel Xeon).", "searches for saddles and their ends with a learned potential, and not DFT (90 atoms): 16 s on one shared H100.", "rev-vdW-DF2 force constants of an adsorbate by finite differences in our DFT code (90 atoms): 617 s on 16 vCPUs (AMD EPYC)."]}